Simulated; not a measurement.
{"formula": "Sc2Ge2O7", "space_group": "C2/m", "property": "electric field gradients and quadrupole couplings", "method": {"name": "r²SCAN", "program": "dft", "known_error": "In our tests on 74 crystals, 83 quadrupole couplings of various elements lay typically 10% from the measured ones, and within 25% four times in five, though small ones can be far off."}, "notes": ["The gradients are for atoms at rest. Vzz is the tensor's principal value of largest size. A coupling is the size of eQVzz/h, for the isotope's tabulated quadrupole moment Q (Stone, IAEA, INDC(NDS)-0833, 2021). A site's number counts its element's sites in the structure's order.", "The remaining notes are on the crystal's structure and ground state.", "The gap in r²SCAN is typically 20 to 30% too narrow, by our tests."], "caution": "Some of these results are doubtful; see the notes after them.", "structure": {"cell": {"a": 6.567, "b": 8.7, "c": 4.921, "beta": 102.69}, "sites": [["Sc", "4g", 0, 0.3094, 0], ["Ge", "4i", 0.2368, 0, 0.4037], ["O", "2c", 0, 0, 0.5], ["O", "4i", 0.4128, 0, 0.7295], ["O", "8j", 0.2382, 0.1669, 0.2045]], "relaxed_in": "r²SCAN", "starting_structure": "a calculated one from the Open Quantum Materials Database"}, "values": {"sites": {"Sc": {"Vzz_1e21_V_per_m2": 3.07, "asymmetry": 0.83, "Vzz_axis": "at 78° to its shortest bond (to O)", "isotope": "45Sc", "quadrupole_coupling_size_MHz": 16.3, "highest_NQR_line_MHz": 3.23}, "Ge": {"Vzz_1e21_V_per_m2": 5.33, "asymmetry": 0.09, "isotope": "73Ge", "quadrupole_coupling_size_MHz": 25.3, "highest_NQR_line_MHz": 4.21}, "O1": {"Vzz_1e21_V_per_m2": 13.8, "asymmetry": 0.04, "isotope": "17O", "quadrupole_coupling_size_MHz": 8.56, "highest_NQR_line_MHz": 2.57}, "O2": {"Vzz_1e21_V_per_m2": 8.75, "asymmetry": 0.42, "isotope": "17O", "quadrupole_coupling_size_MHz": 5.42, "highest_NQR_line_MHz": 1.57}, "O3": {"Vzz_1e21_V_per_m2": 8.25, "asymmetry": 0.13, "isotope": "17O", "quadrupole_coupling_size_MHz": 5.11, "highest_NQR_line_MHz": 1.53}}}, "ground_state": {"method": "r²SCAN", "program": "dft", "energy_above_hull_meV_per_atom": 10, "magnetic_order": "none"}, "notes_on_the_results": {"notes": ["Where the asymmetry is near 1, Vzz's sign and axis say little.", "The remaining notes are on the crystal's structure and ground state.", "The crystal lies 10 meV per atom above another structure of this formula, one from the Materials Project in space group Fd-3m."]}, "run_times": {"this_property": ["r²SCAN single point with electric field gradients (11 atoms, 270 k-points): 9 s on 4 vCPUs (AMD EPYC)."]}}